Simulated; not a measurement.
{"formula": "Bi2S6O21", "space_group": "P-1", "property": "relaxed structure and formation energy", "method": {"name": "r²SCAN", "program": "dft", "known_error": "On oxides and halides in our tests, it missed measured formation enthalpies by 0.07 eV per atom and volumes by 1% on average. Its competing phases and elements may have used one too. Put on one zero, their energies agreed within 0.13 meV per atom in nine of ten, but about one magnetic run in fifty ended in another state."}, "notes": ["A learned potential took the relaxation's first steps, and DFT finished it. No distortion of lower symmetry was looked for, except any that an order of spins or orbitals brings, so the crystal may be unstable against one.", "The values with spin–orbit coupling rest on a further run, with no atom moved. All the others leave it out. In our tests on four compounds of Pb, formation energies lay 0.12 eV per atom below measured enthalpies on average without the coupling, and 0.03 below with it.", "The hull is built from a list of measured and predicted phases of these elements, in the same method. Most of those were relaxed by a learned potential and then loosely by DFT, which in a few left the potential's cell as it was.", "Without spin–orbit coupling, which lowers free atoms of Tl, Pb, Bi and Po, the cohesive energy is too high.", "A label such as Bi1 counts that element's sites, in the structure's order.", "The formation energy is relative to rhombohedral Bi, orthorhombic S₈ and O₂ molecules.", "Our list of phases has no other structure of this formula, so none was compared.", "With spin–orbit coupling a gap in r²SCAN is usually too narrow, so it needn't be nearer the real one than the gap without."], "caution": "Some of these results are doubtful; see the notes after them.", "values": {"formation_energy_eV_per_atom": -1.36, "energy_above_hull_meV_per_atom": 0, "cohesive_energy_eV_per_atom": 4.19, "band_gap_eV": 4.92, "gap_is_direct": false, "least_direct_gap_eV": 4.94, "density_g_per_cm3": 4.01, "volume_Å3_per_atom": 13.5, "magnetic_order": "none", "formation_energy_with_spin_orbit_eV_per_atom": -1.317, "band_gap_with_spin_orbit_eV": 3.78, "least_direct_gap_with_spin_orbit_eV": 3.78, "dimensions_of_bonding": 3, "is_polar": false, "nearest_neighbours_Å": {"S–O": 1.42, "Bi–O": 2.38}, "neighbours": {"Bi1": "9 O at 2.38 to 2.99 Å", "Bi2": "8 O at 2.40 to 2.49 Å", "S1, S2 and S5": "4 O at 1.44 to 1.63 Å", "S3, S4 and S6": "4 O (3 at 1.42 to 1.46 and 1 at 1.65 to 1.69 Å)", "O1, O2, O4, O5, O6, O7, O9, O10, O12, O14, O15, O17, O18, O19 and O21": "1 S at 1.44 to 1.46 Å and 1 Bi at 2.38 to 2.51 Å (S–O–Bi 135 to 157°)", "O3, O13 and O16": "2 S at 1.60 to 1.69 Å (119 to 126° apart)", "O8 and O20": "1 S at 1.43 Å and 1 Bi at 2.72 to 2.99 Å (S–O–Bi 127 to 157°)", "O11": "1 S at 1.42 Å"}, "lowest_mixture_of_other_formulas": [{"formula": "Bi2(SO4)3", "space_group": "C2/c", "share_of_atoms": 0.586, "formation_energy_eV_per_atom": -1.469, "structure_is_from": "the Materials Project"}, {"formula": "SO3", "space_group": "P2_1/c", "share_of_atoms": 0.414, "formation_energy_eV_per_atom": -1.117, "structure_is_from": "the Materials Project"}], "energy_above_that_mixture_meV_per_atom": -37}, "structure": {"cell": {"a": 6.623, "b": 10.239, "c": 11.66, "alpha": 90.78, "beta": 96.42, "gamma": 94.46}, "sites": [["Bi", "2i", 0.0821, 0.0927, 0.2639], ["Bi", "2i", 0.3326, 0.4138, 0.7196], ["S", "2i", 0.0812, 0.8112, 0.4512], ["S", "2i", 0.1413, 0.445, 0.2375], ["S", "2i", 0.172, 0.1672, 0.9297], ["S", "2i", 0.2023, 0.6686, 0.9063], ["S", "2i", 0.4268, 0.0694, 0.7733], ["S", "2i", 0.4586, 0.7022, 0.5398], ["O", "2i", 0.0028, 0.9106, 0.1304], ["O", "2i", 0.0054, 0.5087, 0.6904], ["O", "2i", 0.0236, 0.422, 0.1108], ["O", "2i", 0.0314, 0.8035, 0.569], ["O", "2i", 0.0747, 0.2476, 0.6344], ["O", "2i", 0.16, 0.9409, 0.42], ["O", "2i", 0.1761, 0.7761, 0.8259], ["O", "2i", 0.1834, 0.1666, 0.0529], ["O", "2i", 0.206, 0.2969, 0.8826], ["O", "2i", 0.2148, 0.3203, 0.2734], ["O", "2i", 0.2256, 0.703, 0.0254], ["O", "2i", 0.2433, 0.0081, 0.707], ["O", "2i", 0.2609, 0.7162, 0.442], ["O", "2i", 0.306, 0.5423, 0.2217], ["O", "2i", 0.3455, 0.5789, 0.8708], ["O", "2i", 0.3702, 0.0881, 0.9049], ["O", "2i", 0.3736, 0.6258, 0.6294], ["O", "2i", 0.4087, 0.0141, 0.2096], ["O", "2i", 0.4178, 0.3733, 0.5282], ["O", "2i", 0.4577, 0.1683, 0.426], ["O", "2i", 0.4846, 0.1992, 0.7338]], "relaxed_in": "r²SCAN", "before_relaxation": {"source": "a calculated one from the Materials Project", "space_group": "P-1", "cell": {"a": 6.585, "b": 10.215, "c": 11.527, "alpha": 90.97, "beta": 96.78, "gamma": 94.71}, "sites": [["Bi", "2i", 0.0875, 0.0942, 0.2633], ["Bi", "2i", 0.3335, 0.4134, 0.7213], ["S", "2i", 0.082, 0.8121, 0.4508], ["S", "2i", 0.1389, 0.446, 0.2368], ["S", "2i", 0.1729, 0.1682, 0.9322], ["S", "2i", 0.2078, 0.6708, 0.9085], ["S", "2i", 0.4269, 0.0704, 0.7741], ["S", "2i", 0.4614, 0.7022, 0.5411], ["O", "2i", 0.0025, 0.91, 0.1288], ["O", "2i", 0.0072, 0.508, 0.6905], ["O", "2i", 0.0193, 0.4218, 0.109], ["O", "2i", 0.0312, 0.8037, 0.5689], ["O", "2i", 0.0731, 0.2474, 0.6366], ["O", "2i", 0.1614, 0.9419, 0.4204], ["O", "2i", 0.1791, 0.7771, 0.8269], ["O", "2i", 0.1845, 0.1682, 0.0565], ["O", "2i", 0.2072, 0.298, 0.8854], ["O", "2i", 0.213, 0.3219, 0.2733], ["O", "2i", 0.2311, 0.7062, 0.0284], ["O", "2i", 0.2421, 0.0087, 0.7076], ["O", "2i", 0.2635, 0.718, 0.4422], ["O", "2i", 0.3038, 0.5433, 0.2209], ["O", "2i", 0.3511, 0.5812, 0.8733], ["O", "2i", 0.3715, 0.0897, 0.9075], ["O", "2i", 0.3753, 0.6255, 0.6303], ["O", "2i", 0.4082, 0.0124, 0.2081], ["O", "2i", 0.4161, 0.3727, 0.528], ["O", "2i", 0.4523, 0.1687, 0.4229], ["O", "2i", 0.4848, 0.2001, 0.7348]]}}, "notes_on_the_results": {"notes": ["Through its 9 O, Bi1 shares corners with 9 S. Through its 8 O, Bi2 shares corners with 8 S. Through their 4 O, S1 to S3, S5 and S6 each share corners with 3 Bi and 1 S (S–O–S 119 to 126°). Through its 4 O, S4 shares corners with 2 Bi and 1 S (S–O–S 119°).", "The relaxed crystal is itself among the listed phases, one from the Materials Project, and the Materials Project or the COD lists a sample in its space group.", "No moments survive from a start with parallel spins.", "The band gap is indirect, from the zone-boundary point k = (0.5, 0, −0.5) to Γ. The least direct gap lies at Γ. Here k is in the reciprocal axes of the conventional cell.", "Its band edges weren't searched for again with spin–orbit coupling, so its gap with that may be too wide.", "Without spin–orbit coupling, a wide gap in r²SCAN of an oxide of Bi is typically within about 10% of the measured edge of absorption."]}, "run_times": {"relaxation_and_ground_state": ["The learned potential PET-MAD, first guess at the structure, which DFT may not use (58 atoms): 19 s on 4 vCPUs (Intel Xeon).", "r²SCAN single point, 2 runs (58 atoms): 12 s (12 k-points) and 29 s (16 k-points, spin-polarised) on 16 vCPUs (AMD EPYC).", "r²SCAN relaxation, 2 runs (58 atoms): 38 s (60 k-points, 2 steps) and 44 s (16 k-points, 10 steps) on 16 vCPUs (AMD EPYC).", "r²SCAN single point with band energies, 2 runs (58 atoms, 16 k-points): 31 s (bands at 38 k-points) and 45 s (bands at 63 k-points) on 16 vCPUs (AMD EPYC).", "r²SCAN+SOC single point with band energies (58 atoms, 12 k-points, bands at 14 k-points): 57 s on 16 vCPUs (AMD EPYC).", "Together these used 70 vCPU-minutes."]}}